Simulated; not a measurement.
{"formula": "Cu2ZrTe3", "space_group": "P2_1/m", "property": "one free layer's structure and bands, and the energy to peel it off the crystal", "method": {"name": "r²SCAN+rVV10, with HSE06 for the gap that is marked so", "program": "dft", "known_error": "In our tests its exfoliation energies lay within the wide scatter of measurements for three crystals and 35% under the one measurement for a fourth, the gaps of 11 monolayers were on average a fifth narrower than tunnelling spectra give on a substrate (which itself narrows them), and the ionisation energies of three dichalcogenides were within 0.15 eV of the usual values on a substrate, so that with the narrow gaps their affinities came out 0.4 to 0.6 eV too large, while wide-gap BN's ionisation energy was 1.5 eV too small. Those tests were all without HSE06."}, "notes": ["X lies along the layer's a, and Y along its b.", "The layer's other figures leave out spin–orbit coupling.", "The shortest contact between the crystal's layers is Te–Te.", "The layer was relaxed with about 14 Å of vacuum between its images, keeping its symmetry, and wasn't tested for distortions or unstable vibrations. Its cell is converged to about 0.3% by its stress, with any steps made between relaxations in fixed cells.", "The space group and the ground state are the bulk crystal's, as are the sizes of the errors in the later notes, though their warnings about the method hold for the layer too.", "The remaining notes are on the crystal's structure and ground state.", "r²SCAN+rVV10 puts Cu's and Ag's filled d levels too high, so such a compound's gap is typically 0.6 to 1.1 eV too narrow, and can close."], "caution": "Some of these results are doubtful; see the notes after them.", "values": {"exfoliation_energy_meV_per_Å2": 18.4, "exfoliation_energy_meV_per_atom": 70, "exfoliation_energy_from_a_better_stacking_meV_per_Å2": 19.5, "layer_band_gap_eV": 0.12, "layer_gap_is_direct": null, "layer_least_direct_gap_eV": 0.13, "layer_least_direct_gap_at": "Γ", "layer_band_gap_hse06_eV": 0.5, "layer_band_gap_with_spin_orbit_eV": 0.12, "layer_ionisation_energy_eV": 4.49, "layer_electron_affinity_eV": 4.37, "layer_magnetic_order": "none", "layer_thickness_between_outermost_nuclei_Å": 3.79, "layer_strain_when_freed_percent": {"least": -0.2, "greatest": 0.0}, "layer_spacing_in_the_crystal_Å": 6.87, "shortest_contact_between_layers_Å": 3.99}, "structure": {"free_layer": {"layer_group_in_its_standard_setting": "p2_1/m11", "cell": {"a": 3.975, "b": 11.375, "gamma": 90.0}, "columns": ["element", "x", "y", "height_Å"], "atoms": [["Cu", 0.75, 0.9622, -0.738], ["Cu", 0.25, 0.4163, -0.064], ["Cu", 0.75, 0.5837, 0.064], ["Cu", 0.25, 0.0378, 0.738], ["Zr", 0.75, 0.2142, -0.269], ["Zr", 0.25, 0.7858, 0.269], ["Te", 0.25, 0.0778, -1.897], ["Te", 0.75, 0.4146, -1.77], ["Te", 0.75, 0.7497, -1.766], ["Te", 0.25, 0.2503, 1.766], ["Te", 0.25, 0.5854, 1.77], ["Te", 0.75, 0.9222, 1.897]], "relaxed_in": "r²SCAN+rVV10"}, "bulk_crystal": {"cell": {"a": 7.605, "b": 3.981, "c": 10.624, "beta": 104.85}, "sites": [["Cu", "2e", 0.042, 0.25, 0.4301], ["Cu", "2e", 0.5816, 0.25, 0.0864], ["Zr", "2e", 0.2344, 0.25, 0.7052], ["Te", "2e", 0.5922, 0.25, 0.8396], ["Te", "2e", 0.7264, 0.25, 0.4976], ["Te", "2e", 0.9388, 0.25, 0.1724]], "relaxed_in": "r²SCAN+rVV10", "starting_structure": "a calculated one from the Alexandria database"}}, "ground_state": {"method": "r²SCAN+rVV10", "program": "dft", "energy_above_hull_meV_per_atom": 23, "magnetic_order": "none"}, "notes_on_the_results": {"notes": ["By an estimate from runs of rigid layers, the crystal would gain 1.0 meV/Å² by sliding its layers to another stacking.", "The layer's gap comes out indirect, with its valence top at Y and its conduction bottom at Γ, but by under 0.1 eV, too little for the method to settle.", "In HSE06, by the DFT code, at the same positions and without spin–orbit coupling, the layer's gap is 0.50 eV, direct or nearly so. The crystal's gap in HSE06 is 0.41 eV.", "In the DFT code's r²SCAN+rVV10, the layer's gap is 0.12 eV with spin–orbit coupling and 0.12 eV without. The gaps alone don't show whether it has inverted the bands.", "The remaining notes are on the crystal's structure and ground state.", "The crystal lies 23 meV per atom above another structure of this formula, one from the Materials Project in space group C2/m."]}, "run_times": {"this_property": ["r²SCAN+rVV10 single point, 10 runs (12 atoms): from 17 s (70 k-points, cell with vacuum) to 81 s (700 k-points) on 16 vCPUs (Intel Xeon), summing to 8.4 min.", "r²SCAN+rVV10 single point, 2 runs (12 atoms, cell with vacuum): 15 s (20 k-points) and 23 s (24 k-points) on 4 vCPUs (AMD EPYC).", "r²SCAN+rVV10 relaxation in a fixed cell, 4 runs (12 atoms, 70 k-points, cell with vacuum): from 22 s (5 steps) to 44 s (6 steps) on 16 vCPUs (Intel Xeon), summing to 2.1 min.", "r²SCAN+rVV10 single point with band energies, 4 runs (12 atoms, 24 k-points, cell with vacuum): from 26 s to 39 s (both of those: bands at 65 k-points) on 16 vCPUs (Intel Xeon), summing to 2.1 min.", "HSE06 single point with band energies, 2 runs (12 atoms, 10 k-points, cell with vacuum): 42 s (bands at 1 k-point) and 68 s (bands at 5 k-points) on 32 vCPUs (Intel Xeon).", "HSE06 single point with band energies, 3 runs (12 atoms, 48 k-points): from 43 s (bands at 9 k-points) to 47 s (bands at 10 k-points) on 16 vCPUs, summing to 2.3 min.", "HSE06 single point (12 atoms, 10 k-points, cell with vacuum): 28 s on 32 vCPUs (Intel Xeon).", "HSE06 single point (12 atoms, 48 k-points): 25 s on 16 vCPUs (AMD EPYC).", "r²SCAN+rVV10+SOC single point with band energies, 2 runs (12 atoms, 20 k-points, cell with vacuum): 36 s (with a search for the band edges over many further k-points) and 53 s (bands at 14 k-points) on 16 vCPUs (Intel Xeon).", "Together these used 5.7 vCPU-hours."]}}